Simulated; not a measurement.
{"formula": "YBiF6", "space_group": "Fm-3m", "property": "lattice thermal conductivity", "of": {"temperature_K": 600}, "method": {"name": "the phonons' Boltzmann equation with three-phonon, four-phonon and isotope scattering, and wave-like tunnelling between branches, on forces from r²SCAN", "program": "The DFT code, phono3py 4.13 and FourPhonon 1.3, with our own scripts for the force constants", "known_error": "In our tests near 300 K, some in PBEsol, crystals that were too anharmonic for this method or had imaginary modes came out at 0.3 to 4 times the measured value."}, "notes": ["The crystal is taken as perfectly ordered, and any mixing of its elements on one kind of site, as in a solid solution, would usually lower the conductivity, and greatly if their masses differ widely.", "Wavevectors q are in the reciprocal axes of the conventional cell.", "The vibrations are calculated without spin–orbit coupling, which can shift them with such heavy atoms.", "The remaining notes are on the crystal's structure and ground state.", "Without spin–orbit coupling, the gap in r²SCAN of a compound of Pb, Bi or Po can be far wider than the real one, as it is in PbTe and Bi₂Te₃.", "With spin–orbit coupling a gap in r²SCAN is usually too narrow, so it needn't be nearer the real one than the gap without."], "caution": "Some of these results are doubtful; see the notes after them.", "values": {"conductivity_W_per_m_K": null}, "structure": {"cell": {"a": 8.882}, "sites": [["Y", "4a", 0, 0, 0], ["Bi", "4b", 0.5, 0.5, 0.5], ["F", "24e", 0.245, 0, 0]], "relaxed_in": "r²SCAN", "starting_structure": "a calculated one from the Alexandria database"}, "ground_state": {"method": "r²SCAN", "program": "dft", "energy_above_hull_meV_per_atom": 117, "magnetic_order": "none"}, "notes_on_the_results": {"notes": ["The conductivity isn't settled, since in displacements as large as thermal motion's at 600 K the cubic forces are 33.6% of the harmonic ones, and we trust force constants of the lattice at rest only up to 30%. The fitted force constants give no imaginary phonon.", "Its phonons' widths are on average 90.4% of their frequencies, counting none as over 100%, where we trust this perturbation theory only up to 8%. Without four-phonon scattering, whose calculated rates are unsure once they are so high, the mean width would be 54.1%. The solution itself came to 0.31 W/(m K), as a mean over directions. That and the figures below may be far off, and count as no values. In our tests, crystals that were too anharmonic mostly came out at 0.4 to 0.9 times their measured conductivities, but CuI at 4 times. The force constants were fitted to the forces in 62 randomly displaced supercells, with Born charges found by perturbation theory with r²SCAN.", "The heat capacity is 1.84 MJ/(m³ K). In displacements as large as classical thermal motion's, the cubic forces are 34% of the harmonic ones. The strongest bonds set that figure, which says little of a loosely held atom. Over all the modes, most of which carry little heat, the phonons' widths are on average 90.4% of their frequencies, and would be 54.1% without four-phonon scattering. Four-phonon collisions make 65% of the scattering of those that carry the heat.", "Half of the heat is carried by phonons below 128 cm⁻¹, and nine tenths below 246, in a spectrum that reaches 567 and whose widest gap runs from 257 to 335. Half is carried by free paths of over 0.06 nm, in modes that hold 11% of the heat capacity. Half is carried by phonons that are faster than 2.5 km/s, and half by those that live longer than 0.02 ps. These medians follow whichever modes still carry the heat, so more scattering can raise them.", "By frequency, in steps of 50 cm⁻¹ from zero, the shares of the heat are 17, 23, 16, 11, 24, 1, 0 and 5%, with 3% above 400. By branch, counted from the lowest at each wavevector, the first 6 carry 2, 6, 8, 9, 6 and 5%, and the other 18 together 64%.", "These are the 8 modes with the largest shares of the heat on this mesh of 1,331 wavevectors, each with its number of equivalent wavevectors, its frequency, speed and lifetime, and their joint share: branch 2 at q = (7/11, 1/11, 1/11), ×24, 32 cm⁻¹, 3.6 km/s, 0.08 ps, 1.3%; branch 4 at q = (9/11, 1/11, 1/11), ×24, 64 cm⁻¹, 6.7 km/s, 0.02 ps, 1.2%; branch 3 at q = (10/11, 2/11, 0), ×24, 42 cm⁻¹, 5.4 km/s, 0.03 ps, 1.1%; branch 2 at q = (9/11, 3/11, 1/11), ×48, 37 cm⁻¹, 4.5 km/s, 0.02 ps, 1.0%; branch 17 at q = (7/11, 5/11, 3/11), ×48, 217 cm⁻¹, 2.9 km/s, 0.05 ps, 1.0%; branch 5 at q = (5/11, 3/11, 1/11), ×48, 67 cm⁻¹, 4.0 km/s, 0.02 ps, 1.0%; branch 5 at q = (4/11, 2/11, 0), ×24, 48 cm⁻¹, 5.5 km/s, 0.02 ps, 0.9%; branch 4 at q = (10/11, 2/11, 0), ×24, 53 cm⁻¹, 4.9 km/s, 0.03 ps, 0.9%. The modes nearest Γ also stand for the longer waves that the mesh misses, so their shares, and those of the lowest frequencies, depend on the mesh. The four-phonon rates are sampled at random, so the lifetime and share of a mode that is scattered mostly that way can be far off.", "It would be 58% higher without four-phonon scattering, the same with one isotope of each element, and the same by relaxation times, which treat every collision as resisting the flow. Tunnelling between modes gives 88% of it, or 0.27 W/(m K), which is left out of the shares of the heat above. In grains of 100 nm, whose walls scatter every phonon, it is 0.31 W/(m K), or 100% as much. That includes 0.27 W/(m K) of tunnelling, which was calculated again with the walls' scattering added to the modes' widths. Of the heat in those grains, tunnelling aside, half is carried below 128 cm⁻¹ and nine tenths below 246, and the lowest three branches carry 16%. Tunnelling isn't calculated again for the mean values without four-phonon scattering and with one isotope of each element, but is held at 0.27 W/(m K).", "By the fitted force constants, the lowest optical mode at Γ is 5 cm⁻¹, with 100% of its kinetic energy on F; and the lowest mode of the waves that double the cell, at X, is 17 cm⁻¹, moving the atoms mostly across the wavevector, with 100% of its kinetic energy on F. Under 40 cm⁻¹ the fit can be off by tens of cm⁻¹, and can hide a weak instability. A mode can be low because its atoms are heavy, so these shares needn't show which atom is held most loosely.", "At 600 K its phonons are strongly damped. Heat then also shifts their frequencies, which is left out, and can change the value by a third or more.", "In its harmonic spectrum, by frozen waves, a mode at Γ or on the zone's boundary is too soft, beside the calculation's noise, to be sure of its frequency or that it's real.", "The remaining notes are on the crystal's structure and ground state.", "The crystal's relaxation began in space group R-3 with 8 atoms in the primitive cell, and ended within 0.03 Å of the higher symmetry of space group Fm-3m."]}, "run_times": {"this_property": ["Drawing of randomly displaced supercells: 1 s on 4 vCPUs (AMD EPYC).", "r²SCAN single point, 54 runs: from 6 s (24 atoms, 4 k-points) to 20 s (32 atoms, 2×2×2 k-mesh) on 4 vCPUs (AMD EPYC), summing to 12 min.", "r²SCAN single point, 12 runs (40 atoms): from 8 s to 12 s (both of those: 2×2×2 k-mesh) on 16 vCPUs, summing to 2.0 min.", "r²SCAN DFPT permittivity and Born charges with their ground state (8 atoms, 4×4×4 k-mesh, further k-points of its own for the field's response): 16 s on 16 vCPUs (AMD EPYC).", "phono3py and FourPhonon, phonon Boltzmann transport with three-phonon scattering and randomly sampled four-phonon processes, after a fit of force constants to given forces (8 atoms, 1,331 three-phonon q-points): 77 s on 16 vCPUs (AMD EPYC).", "Together these used 1.7 vCPU-hours."]}}